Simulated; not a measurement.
{"material": "TiPt₈ on 3C-SiC(001)", "family": "contacts to silicon carbide", "design": {"semiconductor": "3C-SiC", "face": "(001)", "contact": "TiPt8"}, "name": "TiPt₈ on 3C-SiC(001)", "semiconductor": "3C-SiC", "semiconductor_face": "(001)", "contact": "TiPt8", "contact_structure": "relaxed from COD 1522696", "contact_space_group": "I4/mmm", "spin": "none, so any magnetic order is left out", "terminating_element": null, "segregated_element": null, "method": "Periodic cells of alternating semiconductor and contact, each with two interfaces and its own orientation of the contact, which takes the strain. The learned potential PET-MAD chose each cell's endings and arrangement. Our DFT code then relaxed all but the semiconductor's middle in r²SCAN (PAW, 480 eV). A barrier joins r²SCAN's Fermi level to the bulk's HSE06 band edges through the electrostatic potential in that middle, with spin–orbit coupling in the valence edge. It and the interface energy are means of the cell's two interfaces. The interface energy is against the bulk semiconductor and the strained contact, whose strain energy is the learned potential's, at the chemical potentials given, which are in the middle of any range that is left free, and against the pure element for any added atoms. That with no reservoir has each cell at the potentials that favour it least, of those that the two crystals allow. A relaxation has settled once its forces are under 0.12 eV/Å and the next step promises under 0.03 eV, or once they are under 0.35 eV/Å and two steps have gained under 0.03 eV.", "check_against_measurements": {"summary": "This method failed its comparison with measurements on such contacts. Against 8 published barriers of cleanly laid or reacted contacts on bare 6H-SiC, it was 0.39 eV off (root mean square), and 0.18 eV too high on average. Seven more, on oxygen-covered 3C-SiC, were 0.71 eV too low. Over all 15, the difference between two contacts was 0.51 eV off, which is worse than the 0.41 eV of predicting none, and had the right sign in only 12 of 23 pairs that differ by 0.2 eV or more. Most compounds, and interface energies, are unchecked. The calculated gaps are 0.11 to 0.14 eV under the measured ones in Hara's thesis (Kyoto University). So these values are this method's, and aren't known to be a real contact's.", "properties": {}}, "notes": ["every interface is clean and at 0 K; the search lets the outer 3 to 4 Å of each crystal mix, which for a reactive metal can take up most or all of the contact, as that may be only 11 Å thick", "the search is short and can miss the lowest arrangement, and the barriers have no image lowering or band bending", "the k-mesh is shifted to leave out the zone's centre, so states at a band's very edge aren't sampled; a negative barrier means that the Fermi level lies in the band, and its size is rough", "VASP supplied the band edges' small steps from the k-mesh to the true extrema, and the spin–orbit shift"], "electron_barrier_eV": 0.71, "hole_barrier_eV": 1.51, "hse06_band_gap_eV": 2.22, "interface_energy_J_per_m2": 0.7, "interface_energy_with_no_reservoir_J_per_m2": 1.07, "values_are": "means over the cells", "cells_without_a_result": 0, "barrier_standard_error_eV": 0.19, "barrier_standard_error_is": "from the 0.27 eV by which such a contact's cells usually scatter", "chemical_potentials_against_the_elements_eV": {"Si": -0.36, "C": -0.36, "Ti": -2.2, "Pt": -0.28}, "cells": [{"contact_face": "(110)", "contact_strains_percent": [5.0, 4.2], "area_angstrom2": 75.8, "formula": "C80Pt71Si88Ti9", "electron_barrier_eV": 0.72, "hole_barrier_eV": 1.5, "interface_energy_J_per_m2": 0.61, "k_mesh": [4, 4, 1], "largest_force_eV_per_angstrom": 0.088, "relaxation_settled": true, "thickest_mixed_layer_angstrom": 0.0, "contact_atoms": 80, "contact_atoms_over_3.6_angstrom_from_the_semiconductors": 63, "structure_from_the_learned_potential": {"lattice_angstrom": [[6.157, 6.157, 0.0], [-6.157, 6.157, 0.0], [1.779, 3.071, 40.665]], "species": ["Pt", "Pt", "Ti", "Ti", "Ti", "Pt", "Pt", "Pt", "Pt", "Pt", "Pt", "Pt", "Pt", "Pt", "Pt", "Pt", "Pt", "Pt", "Si", "Si", "Si", "Si", "Si", "Si", "Si", "Si", "C", "C", "C", "C", "C", "C", "C", "C", "Si", "Si", "Si", "Si", "Si", "Si", "Si", "Si", "C", "C", "C", "C", "C", "C", "C", "C", "Si", "Si", "Si", "Si", "Si", "Si", "Si", "Si", "C", "C", "C", "C", "C", "C", "C", "C", "Si", "Si", "Si", "Si", "Si", "Si", "Si", "Si", "C", "C", "C", "C", "C", "C", "C", "C", "Si", "Si", "Si", "Si", "Si", "Si", "Si", "Si", "C", "C", "C", "C", "C", "C", "C", "C", "Si", "Si", "Si", "Si", "Si", "Si", "Si", "Si", "C", "C", "C", "C", "C", "C", "C", "C", "Si", "Si", "Si", "Si", "Si", "Si", "Si", "Si", "C", "C", "C", "C", "C", "C", "C", "C", "Si", "Si", "Si", "Si", "Si", "Si", "Si", "Si", "C", "C", "C", "C", "C", "C", "C", "C", "Si", "Si", "Si", "Si", "Si", "Si", "Si", "Si", "C", "C", "C", "C", "C", "C", "C", "C", "Si", "Si", "Si", "Si", "Si", "Si", "Si", "Si", "C", "C", "C", "C", "C", "C", "C", "C", "Si", "Si", "Si", "Si", "Si", "Si", "Si", "Si", "Pt", "Pt", "Pt", "Pt", "Pt", "Pt", "Pt", "Pt", "Pt", "Pt", "Ti", "Pt", "Pt", "Ti", "Pt", "Pt", "Ti", "Pt", "Pt", "Pt", "Pt", "Pt", "Pt", "Pt", "Pt", "Pt", "Pt", "Pt", "Pt", "Pt", "Pt", "Pt", "Pt", "Pt", "Pt", "Ti", "Ti", "Ti", "Pt", "Pt", "Pt", "Pt", "Pt", "Pt", "Pt", "Pt", "Pt", "Pt", "Pt", "Pt", "Pt", "Pt", "Pt", "Pt", "Pt", "Pt", "Pt", "Pt", "Pt", "Pt", "Pt", "Pt"], "cartesian_positions_angstrom": [[-1.292, 7.192, -14.246], [4.869, 5.127, -14.242], [-1.27, 3.078, -14.186], [2.819, 3.077, -14.211], [0.791, 9.236, -14.177], [0.868, 1.066, -14.146], [0.868, 5.093, -14.148], [2.777, 7.243, -14.095], [-3.38, 5.067, -14.09], [-1.268, 9.236, -12.451], [4.954, 7.222, -12.378], [-1.203, 5.099, -12.377], [0.746, 3.081, -12.203], [2.84, 9.233, -12.162], [0.6, 7.233, -12.165], [0.597, 11.241, -12.159], [2.948, 5.085, -12.165], [-3.209, 7.228, -12.164], [-1.466, 10.819, -10.518], [-1.469, 7.66, -10.518], [1.558, 4.589, -10.406], [1.557, 1.578, -10.405], [-4.364, 4.597, -10.274], [1.788, 7.729, -10.276], [4.266, 7.726, -10.269], [-1.895, 4.597, -10.268], [-1.516, 9.241, -9.356], [4.614, 6.136, -9.281], [-1.544, 6.188, -9.281], [1.525, 6.114, -9.264], [-4.633, 6.212, -9.262], [1.568, 3.084, -9.25], [-1.534, 3.083, -9.226], [1.521, 9.241, -9.187], [-3.032, 9.24, -8.198], [-0.013, 6.158, -8.19], [6.144, 6.165, -8.189], [-0.026, 9.239, -8.181], [3.078, 6.118, -8.175], [0.01, 3.083, -8.171], [-3.079, 6.206, -8.175], [3.072, 9.24, -8.117], [-0.013, 7.695, -7.088], [-0.014, 10.784, -7.089], [0.0, 4.623, -7.086], [-0.0, 1.542, -7.086], [3.089, 4.601, -7.079], [3.079, 7.673, -7.077], [-3.069, 7.722, -7.079], [-3.079, 4.65, -7.077], [1.531, 10.784, -5.995], [1.532, 7.692, -5.995], [1.541, 1.547, -5.994], [1.542, 4.615, -5.994], [-1.538, 4.628, -5.989], [4.62, 7.692, -5.988], [-1.537, 7.7, -5.985], [-1.537, 10.776, -5.985], [-1.541, 3.081, -4.904], [-1.538, 6.161, -4.896], [-4.619, 6.163, -4.901], [1.538, 3.081, -4.899], [1.538, 6.155, -4.902], [1.538, 9.238, -4.907], [-1.537, 9.237, -4.895], [4.619, 6.157, -4.895], [0.0, 0.0, -3.81], [0.0, 3.079, -3.81], [-3.079, 3.079, -3.81], [-3.079, 6.157, -3.81], [3.079, 3.079, -3.81], [3.079, 6.157, -3.81], [0.0, 6.157, -3.81], [0.0, 9.236, -3.81], [0.0, 1.539, -2.721], [0.0, 4.618, -2.721], [-3.079, 4.618, -2.721], [-3.079, 7.696, -2.721], [3.079, 4.618, -2.721], [3.079, 7.696, -2.721], [0.0, 7.696, -2.721], [0.0, 10.775, -2.721], [1.539, 10.775, -1.633], [1.539, 1.539, -1.633], [4.618, 7.696, -1.633], [-1.539, 4.618, -1.633], [-1.539, 7.696, -1.633], [4.618, 4.618, -1.633], [1.539, 4.618, -1.633], [1.539, 7.696, -1.633], [-4.618, 6.157, -0.544], [1.539, 3.079, -0.544], [-1.539, 3.079, -0.544], [-1.539, 6.157, -0.544], [-1.539, 9.236, -0.544], [4.618, 6.157, -0.544], [1.539, 6.157, -0.544], [1.539, 9.236, -0.544], [-3.079, 3.079, 0.544], [-3.079, 6.157, 0.544], [0.0, 0.0, 0.544], [0.0, 3.079, 0.544], [0.0, 6.157, 0.544], [0.0, 9.236, 0.544], [3.079, 3.079, 0.544], [3.079, 6.157, 0.544], [-3.079, 4.618, 1.633], [-3.079, 7.696, 1.633], [0.0, 1.539, 1.633], [0.0, 4.618, 1.633], [0.0, 7.696, 1.633], [0.0, 10.775, 1.633], [3.079, 4.618, 1.633], [3.079, 7.696, 1.633], [4.618, 7.696, 2.721], [-1.539, 4.618, 2.721], [-4.618, 4.618, 2.721], [1.539, 1.539, 2.721], [1.539, 4.618, 2.721], [1.539, 7.696, 2.721], [-1.539, 7.696, 2.721], [4.618, 4.618, 2.721], [-1.539, 3.079, 3.81], [-1.539, 6.157, 3.81], [-4.618, 6.157, 3.81], [1.539, 3.079, 3.81], [1.539, 6.157, 3.81], [1.539, 9.236, 3.81], [-1.539, 9.236, 3.81], [4.618, 6.157, 3.81], [0.001, -0.001, 4.902], [0.0, 3.077, 4.9], [-3.078, 3.076, 4.898], [-3.078, 6.155, 4.899], [3.079, 3.077, 4.9], [3.078, 6.156, 4.902], [0.0, 6.156, 4.899], [0.0, 9.236, 4.898], [-0.001, 7.697, 5.985], [-3.078, 4.613, 5.985], [-0.005, 4.615, 5.99], [-3.074, 7.695, 5.989], [0.004, 10.772, 5.991], [3.075, 7.696, 5.992], [3.077, 4.614, 5.991], [0.002, 1.539, 5.992], [-1.537, 10.765, 7.08], [-1.54, 1.541, 7.08], [1.533, 4.616, 7.08], [-1.533, 7.692, 7.082], [-4.61, 7.691, 7.081], [-1.545, 4.614, 7.082], [1.548, 10.762, 7.083], [1.531, 7.7, 7.083], [4.618, 6.153, 8.157], [1.508, 6.163, 8.164], [-4.587, 6.143, 8.165], [1.54, 3.075, 8.17], [-1.539, 6.153, 8.173], [-1.519, 9.224, 8.179], [-1.559, 3.081, 8.179], [1.54, 9.231, 8.194], [3.055, 6.174, 9.22], [-6.133, 6.129, 9.221], [-0.014, 3.072, 9.25], [-3.062, 9.231, 9.25], [-0.024, 6.152, 9.284], [-3.053, 6.153, 9.284], [0.01, 9.22, 9.304], [-3.087, 3.082, 9.303], [3.083, 4.639, 10.263], [-0.003, 1.507, 10.264], [-0.023, 4.604, 10.366], [-3.056, 7.699, 10.369], [3.048, 7.691, 10.374], [0.032, 10.768, 10.375], [-0.021, 7.677, 10.402], [-3.056, 4.624, 10.4], [1.57, 4.584, 11.356], [1.511, 1.566, 11.359], [4.64, 7.393, 11.401], [4.599, 4.909, 11.404], [1.528, 7.542, 11.501], [-4.601, 4.757, 11.5], [-1.554, 7.794, 11.581], [-1.52, 4.507, 11.578], [1.536, 3.076, 13.072], [-1.843, 9.607, 13.147], [-1.241, 2.695, 13.145], [-5.104, 6.381, 13.212], [2.031, 5.917, 13.216], [-1.538, 6.148, 13.273], [0.541, 8.272, 13.513], [-3.62, 4.03, 13.516], [2.749, 7.976, 15.063], [0.326, 10.482, 15.063], [4.62, 6.149, 15.196], [2.638, 4.177, 15.258], [0.443, 1.966, 15.257], [-3.508, 6.179, 15.306], [-1.571, 8.068, 15.319], [-1.506, 4.231, 15.32], [0.433, 6.121, 15.308], [-5.651, 6.127, 17.04], [-1.542, 6.15, 17.176], [2.573, 6.174, 17.04], [-3.656, 4.123, 17.019], [0.538, 4.13, 17.095], [-1.503, 10.317, 17.075], [-3.617, 8.168, 17.096], [0.578, 8.182, 17.02], [-1.574, 1.984, 17.074], [2.564, 8.187, 19.012], [0.494, 2.001, 19.023], [-1.527, 8.202, 19.026], [2.585, 4.14, 19.021], [0.515, 10.275, 19.017], [-1.552, 4.099, 19.029], [-3.63, 6.14, 19.054], [0.551, 6.161, 19.048], [4.619, 6.151, 19.055], [-1.536, 6.148, 20.832], [2.571, 6.151, 20.87], [-5.654, 6.145, 20.877], [-3.594, 4.133, 20.871], [0.51, 4.136, 20.853], [-1.533, 10.298, 20.879], [-3.587, 8.165, 20.858], [0.517, 8.169, 20.866], [-1.552, 2.003, 20.879], [-3.58, 6.154, 22.679], [0.504, 6.15, 22.68], [4.612, 6.152, 22.696], [-1.53, 4.147, 22.707], [2.55, 4.131, 22.708], [0.522, 10.279, 22.722], [-1.532, 8.154, 22.708], [2.55, 8.168, 22.721], [0.523, 2.025, 22.71], [-1.555, 2.016, 24.623], [-3.564, 8.152, 24.646], [0.502, 8.14, 24.669], [-1.559, 10.283, 24.623], [-3.564, 4.153, 24.646], [0.505, 4.159, 24.667], [-1.53, 6.15, 24.708], [2.544, 6.148, 24.693], [-5.638, 6.154, 24.66]]}, "structure_relaxed_in_r2scan": {"lattice_angstrom": [[6.157, 6.157, 0.0], [-6.157, 6.157, 0.0], [1.796, 3.073, 40.482]], "species": ["Pt", "Pt", "Ti", "Ti", "Ti", "Pt", "Pt", "Pt", "Pt", "Pt", "Pt", "Pt", "Pt", "Pt", "Pt", "Pt", "Pt", "Pt", "Si", "Si", "Si", "Si", "Si", "Si", "Si", "Si", "C", "C", "C", "C", "C", "C", "C", "C", "Si", "Si", "Si", "Si", "Si", "Si", "Si", "Si", "C", "C", "C", "C", "C", "C", "C", "C", "Si", "Si", "Si", "Si", "Si", "Si", "Si", "Si", "C", "C", "C", "C", "C", "C", "C", "C", "Si", "Si", "Si", "Si", "Si", "Si", "Si", "Si", "C", "C", "C", "C", "C", "C", "C", "C", "Si", "Si", "Si", "Si", "Si", "Si", "Si", "Si", "C", "C", "C", "C", "C", "C", "C", "C", "Si", "Si", "Si", "Si", "Si", "Si", "Si", "Si", "C", "C", "C", "C", "C", "C", "C", "C", "Si", "Si", "Si", "Si", "Si", "Si", "Si", "Si", "C", "C", "C", "C", "C", "C", "C", "C", "Si", "Si", "Si", "Si", "Si", "Si", "Si", "Si", "C", "C", "C", "C", "C", "C", "C", "C", "Si", "Si", "Si", "Si", "Si", "Si", "Si", "Si", "C", "C", "C", "C", "C", "C", "C", "C", "Si", "Si", "Si", "Si", "Si", "Si", "Si", "Si", "C", "C", "C", "C", "C", "C", "C", "C", "Si", "Si", "Si", "Si", "Si", "Si", "Si", "Si", "Pt", "Pt", "Pt", "Pt", "Pt", "Pt", "Pt", "Pt", "Pt", "Pt", "Ti", "Pt", "Pt", "Ti", "Pt", "Pt", "Ti", "Pt", "Pt", "Pt", "Pt", "Pt", "Pt", "Pt", "Pt", "Pt", "Pt", "Pt", "Pt", "Pt", "Pt", "Pt", "Pt", "Pt", "Pt", "Ti", "Ti", "Ti", "Pt", "Pt", "Pt", "Pt", "Pt", "Pt", "Pt", "Pt", "Pt", "Pt", "Pt", "Pt", "Pt", "Pt", "Pt", "Pt", "Pt", "Pt", "Pt", "Pt", "Pt", "Pt", "Pt", "Pt"], "cartesian_positions_angstrom": [[-1.314, 7.15, -14.215], [4.848, 5.163, -14.206], [-1.307, 3.078, -14.144], [2.78, 3.079, -14.168], [0.808, 9.235, -14.126], [0.871, 1.044, -14.095], [0.873, 5.115, -14.102], [2.746, 7.256, -14.055], [-3.418, 5.059, -14.054], [-1.293, 9.236, -12.474], [4.938, 7.21, -12.392], [-1.22, 5.106, -12.398], [0.718, 3.08, -12.18], [2.855, 9.236, -12.079], [0.569, 7.229, -12.147], [0.57, 11.239, -12.139], [2.943, 5.102, -12.151], [-3.209, 7.211, -12.15], [-1.453, 10.81, -10.515], [-1.456, 7.667, -10.512], [1.559, 4.589, -10.39], [1.557, 1.569, -10.392], [-4.372, 4.581, -10.262], [1.782, 7.737, -10.267], [4.287, 7.732, -10.265], [-1.874, 4.586, -10.267], [-1.511, 9.238, -9.352], [4.617, 6.133, -9.282], [-1.54, 6.184, -9.284], [1.531, 6.115, -9.26], [-4.627, 6.202, -9.258], [1.568, 3.079, -9.252], [-1.528, 3.08, -9.216], [1.52, 9.236, -9.175], [-3.031, 9.237, -8.196], [-0.01, 6.155, -8.186], [6.146, 6.161, -8.184], [-0.025, 9.236, -8.175], [3.084, 6.111, -8.171], [0.013, 3.08, -8.166], [-3.074, 6.206, -8.171], [3.074, 9.236, -8.117], [-0.012, 7.692, -7.086], [-0.012, 10.781, -7.086], [0.003, 4.62, -7.085], [0.003, 1.539, -7.085], [3.092, 4.597, -7.076], [3.08, 7.671, -7.078], [-3.065, 7.719, -7.077], [-3.077, 4.646, -7.079], [1.533, 10.783, -5.995], [1.533, 7.689, -5.995], [1.542, 1.545, -5.994], [1.542, 4.613, -5.994], [-1.536, 4.626, -5.99], [4.622, 7.69, -5.989], [-1.534, 7.698, -5.984], [-1.534, 10.774, -5.984], [-1.541, 3.079, -4.905], [-1.538, 6.159, -4.897], [-4.618, 6.162, -4.903], [1.538, 3.079, -4.9], [1.539, 6.153, -4.903], [1.54, 9.236, -4.908], [-1.536, 9.236, -4.896], [4.619, 6.156, -4.897], [0.0, 0.0, -3.81], [0.0, 3.079, -3.81], [-3.079, 3.079, -3.81], [-3.079, 6.157, -3.81], [3.079, 3.079, -3.81], [3.079, 6.157, -3.81], [0.0, 6.157, -3.81], [0.0, 9.236, -3.81], [0.0, 1.539, -2.721], [0.0, 4.618, -2.721], [-3.079, 4.618, -2.721], [-3.079, 7.696, -2.721], [3.079, 4.618, -2.721], [3.079, 7.696, -2.721], [0.0, 7.696, -2.721], [0.0, 10.775, -2.721], [1.539, 10.775, -1.633], [1.539, 1.539, -1.633], [4.618, 7.696, -1.633], [-1.539, 4.618, -1.633], [-1.539, 7.696, -1.633], [4.618, 4.618, -1.633], [1.539, 4.618, -1.633], [1.539, 7.696, -1.633], [-4.618, 6.157, -0.544], [1.539, 3.079, -0.544], [-1.539, 3.079, -0.544], [-1.539, 6.157, -0.544], [-1.539, 9.236, -0.544], [4.618, 6.157, -0.544], [1.539, 6.157, -0.544], [1.539, 9.236, -0.544], [-3.079, 3.079, 0.544], [-3.079, 6.157, 0.544], [0.0, 0.0, 0.544], [0.0, 3.079, 0.544], [0.0, 6.157, 0.544], [0.0, 9.236, 0.544], [3.079, 3.079, 0.544], [3.079, 6.157, 0.544], [-3.079, 4.618, 1.633], [-3.079, 7.696, 1.633], [0.0, 1.539, 1.633], [0.0, 4.618, 1.633], [0.0, 7.696, 1.633], [0.0, 10.775, 1.633], [3.079, 4.618, 1.633], [3.079, 7.696, 1.633], [4.618, 7.696, 2.721], [-1.539, 4.618, 2.721], [-4.618, 4.618, 2.721], [1.539, 1.539, 2.721], [1.539, 4.618, 2.721], [1.539, 7.696, 2.721], [-1.539, 7.696, 2.721], [4.618, 4.618, 2.721], [-1.539, 3.079, 3.81], [-1.539, 6.157, 3.81], [-4.618, 6.157, 3.81], [1.539, 3.079, 3.81], [1.539, 6.157, 3.81], [1.539, 9.236, 3.81], [-1.539, 9.236, 3.81], [4.618, 6.157, 3.81], [0.0, -0.0, 4.904], [-0.0, 3.078, 4.902], [-3.078, 3.076, 4.901], [-3.078, 6.156, 4.902], [3.079, 3.079, 4.902], [3.078, 6.156, 4.904], [-0.0, 6.158, 4.902], [-0.001, 9.238, 4.901], [-0.001, 7.7, 5.99], [-3.076, 4.613, 5.99], [-0.005, 4.616, 5.994], [-3.073, 7.697, 5.994], [0.004, 10.774, 5.998], [3.075, 7.695, 5.998], [3.077, 4.616, 5.997], [0.001, 1.54, 5.997], [-1.538, 10.769, 7.087], [-1.54, 1.543, 7.087], [1.532, 4.616, 7.085], [-1.533, 7.697, 7.087], [-4.61, 7.696, 7.085], [-1.544, 4.614, 7.087], [1.55, 10.766, 7.087], [1.53, 7.703, 7.087], [4.618, 6.156, 8.169], [1.507, 6.163, 8.168], [-4.584, 6.148, 8.167], [1.54, 3.077, 8.178], [-1.539, 6.156, 8.177], [-1.522, 9.229, 8.187], [-1.556, 3.082, 8.187], [1.539, 9.234, 8.193], [3.048, 6.172, 9.226], [-6.126, 6.138, 9.226], [-0.014, 3.073, 9.261], [-3.063, 9.237, 9.261], [-0.027, 6.154, 9.287], [-3.05, 6.156, 9.287], [0.012, 9.227, 9.305], [-3.09, 3.083, 9.304], [3.071, 4.643, 10.275], [0.009, 1.51, 10.275], [-0.03, 4.606, 10.386], [-3.047, 7.704, 10.387], [3.051, 7.69, 10.379], [0.029, 10.778, 10.379], [-0.013, 7.686, 10.402], [-3.064, 4.624, 10.401], [1.558, 4.594, 11.372], [1.521, 1.557, 11.372], [4.644, 7.407, 11.404], [4.593, 4.903, 11.405], [1.53, 7.542, 11.499], [-4.607, 4.766, 11.498], [-1.53, 7.785, 11.586], [-1.547, 4.523, 11.584], [1.538, 3.075, 13.094], [-1.85, 9.606, 13.17], [-1.231, 2.704, 13.168], [-5.12, 6.382, 13.239], [2.047, 5.924, 13.24], [-1.54, 6.153, 13.298], [0.533, 8.286, 13.513], [-3.613, 4.015, 13.512], [2.748, 7.99, 15.07], [0.331, 10.472, 15.068], [4.616, 6.15, 15.313], [2.638, 4.136, 15.288], [0.437, 2.005, 15.284], [-3.5, 6.171, 15.35], [-1.56, 8.086, 15.344], [-1.521, 4.22, 15.344], [0.423, 6.131, 15.345], [-5.641, 6.134, 17.01], [-1.534, 6.152, 17.184], [2.558, 6.167, 17.007], [-3.674, 4.124, 17.021], [0.532, 4.148, 17.109], [-1.486, 10.317, 17.09], [-3.616, 8.154, 17.108], [0.591, 8.178, 17.024], [-1.594, 1.986, 17.089], [2.559, 8.179, 19.005], [0.487, 1.98, 18.991], [-1.517, 8.19, 19.01], [2.59, 4.163, 18.987], [0.519, 10.285, 19.009], [-1.566, 4.11, 19.01], [-3.633, 6.139, 19.042], [0.556, 6.164, 19.045], [4.622, 6.151, 19.039], [-1.54, 6.151, 20.797], [2.58, 6.151, 20.833], [-5.656, 6.152, 20.841], [-3.592, 4.13, 20.839], [0.515, 4.121, 20.802], [-1.538, 10.299, 20.835], [-3.589, 8.172, 20.81], [0.518, 8.183, 20.83], [-1.552, 2.002, 20.836], [-3.587, 6.156, 22.605], [0.507, 6.147, 22.588], [4.617, 6.15, 22.633], [-1.525, 4.151, 22.636], [2.548, 4.132, 22.637], [0.519, 10.292, 22.666], [-1.537, 8.15, 22.635], [2.551, 8.159, 22.656], [0.523, 2.02, 22.648], [-1.556, 2.006, 24.51], [-3.568, 8.136, 24.533], [0.5, 8.116, 24.558], [-1.57, 10.294, 24.509], [-3.566, 4.171, 24.534], [0.505, 4.179, 24.558], [-1.524, 6.151, 24.603], [2.521, 6.149, 24.612], [-5.626, 6.154, 24.596]]}}, {"contact_face": "(101)", "contact_strains_percent": [4.2, -5.6], "area_angstrom2": 37.9, "formula": "C36Pt30Si40Ti4", "electron_barrier_eV": 0.7, "hole_barrier_eV": 1.52, "interface_energy_J_per_m2": 0.79, "k_mesh": [4, 4, 1], "largest_force_eV_per_angstrom": 0.086, "relaxation_settled": true, "thickest_mixed_layer_angstrom": 0.0, "contact_atoms": 34, "contact_atoms_over_3.6_angstrom_from_the_semiconductors": 24, "structure_from_the_learned_potential": {"lattice_angstrom": [[6.157, 0.0, 0.0], [0.0, 6.157, 0.0], [3.113, 0.014, 36.075]], "species": ["Pt", "Pt", "Pt", "Ti", "Pt", "Pt", "Pt", "Pt", "Si", "Si", "Si", "Si", "C", "C", "C", "C", "Si", "Si", "Si", "Si", "C", "C", "C", "C", "Si", "Si", "Si", "Si", "C", "C", "C", "C", "Si", "Si", "Si", "Si", "C", "C", "C", "C", "Si", "Si", "Si", "Si", "C", "C", "C", "C", "Si", "Si", "Si", "Si", "C", "C", "C", "C", "Si", "Si", "Si", "Si", "C", "C", "C", "C", "Si", "Si", "Si", "Si", "C", "C", "C", "C", "Si", "Si", "Si", "Si", "C", "C", "C", "C", "Si", "Si", "Si", "Si", "Pt", "Pt", "Pt", "Pt", "Ti", "Pt", "Pt", "Pt", "Pt", "Pt", "Pt", "Ti", "Pt", "Pt", "Pt", "Pt", "Pt", "Pt", "Pt", "Pt", "Ti", "Pt", "Pt", "Pt", "Pt", "Pt"], "cartesian_positions_angstrom": [[3.426, 4.782, -14.573], [5.365, 2.817, -14.25], [1.42, 0.574, -14.211], [1.642, 3.065, -13.446], [6.104, 4.778, -12.175], [3.165, 1.408, -12.128], [6.099, 1.395, -12.081], [3.111, 4.789, -12.018], [1.544, 1.514, -10.414], [1.514, 4.649, -10.398], [4.632, 1.551, -10.324], [4.634, 4.617, -10.34], [1.529, 3.078, -9.31], [1.535, 0.009, -9.259], [4.624, 3.087, -9.246], [4.624, 0.005, -9.229], [3.065, 3.085, -8.186], [0.012, 3.079, -8.174], [3.073, 6.158, -8.168], [0.008, 0.008, -8.16], [3.072, 1.547, -7.089], [3.071, 4.617, -7.085], [0.006, 4.618, -7.084], [0.003, 1.547, -7.078], [4.617, 4.616, -5.995], [4.615, 1.544, -5.993], [1.54, 4.618, -5.986], [1.54, 1.543, -5.986], [1.54, 0.002, -4.9], [1.54, 3.08, -4.897], [4.617, 0.001, -4.906], [4.617, 3.08, -4.902], [3.079, 3.079, -3.81], [3.079, 0.0, -3.81], [6.157, 3.079, -3.81], [6.157, 0.0, -3.81], [3.079, 4.618, -2.721], [3.079, 1.539, -2.721], [6.157, 4.618, -2.721], [6.157, 1.539, -2.721], [4.618, 1.539, -1.633], [4.618, 4.618, -1.633], [1.539, 1.539, -1.633], [1.539, 4.618, -1.633], [4.618, 3.079, -0.544], [4.618, 0.0, -0.544], [1.539, 3.079, -0.544], [1.539, 0.0, -0.544], [0.0, 0.0, 0.544], [0.0, 3.079, 0.544], [3.079, 0.0, 0.544], [3.079, 3.079, 0.544], [0.0, 1.539, 1.633], [0.0, 4.618, 1.633], [3.079, 1.539, 1.633], [3.079, 4.618, 1.633], [1.539, 4.618, 2.721], [1.539, 1.539, 2.721], [4.618, 4.618, 2.721], [4.618, 1.539, 2.721], [1.539, 0.0, 3.81], [1.539, 3.079, 3.81], [4.618, 0.0, 3.81], [4.618, 3.079, 3.81], [3.076, 3.078, 4.902], [3.077, -0.003, 4.897], [6.16, 3.076, 4.903], [6.159, -0.002, 4.896], [3.074, 1.533, 5.987], [0.003, 1.53, 5.993], [0.005, 4.621, 5.994], [3.075, 4.621, 5.997], [4.614, 1.529, 7.069], [4.622, 4.62, 7.078], [1.543, 1.524, 7.084], [1.537, 4.628, 7.095], [4.619, 3.069, 8.139], [1.536, 3.069, 8.158], [4.616, 0.001, 8.168], [1.547, 0.006, 8.22], [0.007, 3.06, 9.252], [3.074, 3.06, 9.234], [6.134, 0.026, 9.307], [3.114, -0.012, 9.325], [5.986, 4.586, 10.929], [3.232, 1.593, 10.99], [3.213, 4.522, 11.04], [6.0, 1.592, 11.087], [1.559, 6.052, 12.349], [4.055, 0.115, 13.116], [1.814, 2.326, 13.157], [6.009, 4.265, 13.483], [0.234, 0.587, 14.48], [2.317, 4.7, 14.465], [4.261, 2.545, 14.475], [2.647, 0.931, 15.618], [4.636, 5.071, 15.729], [0.633, 2.916, 15.732], [0.958, 5.392, 16.836], [4.981, 1.331, 16.921], [3.05, 3.267, 16.917], [1.379, 1.596, 18.061], [3.315, 5.819, 18.057], [5.413, 3.687, 18.144], [3.716, 1.997, 19.353], [5.732, 6.167, 19.251], [1.73, 4.012, 19.251], [2.102, 0.388, 20.504], [6.105, 2.329, 20.516], [4.061, 4.409, 20.499]]}, "structure_relaxed_in_r2scan": {"lattice_angstrom": [[6.157, 0.0, 0.0], [0.0, 6.157, 0.0], [3.108, -0.021, 36.119]], "species": ["Pt", "Pt", "Pt", "Ti", "Pt", "Pt", "Pt", "Pt", "Si", "Si", "Si", "Si", "C", "C", "C", "C", "Si", "Si", "Si", "Si", "C", "C", "C", "C", "Si", "Si", "Si", "Si", "C", "C", "C", "C", "Si", "Si", "Si", "Si", "C", "C", "C", "C", "Si", "Si", "Si", "Si", "C", "C", "C", "C", "Si", "Si", "Si", "Si", "C", "C", "C", "C", "Si", "Si", "Si", "Si", "C", "C", "C", "C", "Si", "Si", "Si", "Si", "C", "C", "C", "C", "Si", "Si", "Si", "Si", "C", "C", "C", "C", "Si", "Si", "Si", "Si", "Pt", "Pt", "Pt", "Pt", "Ti", "Pt", "Pt", "Pt", "Pt", "Pt", "Pt", "Ti", "Pt", "Pt", "Pt", "Pt", "Pt", "Pt", "Pt", "Pt", "Ti", "Pt", "Pt", "Pt", "Pt", "Pt"], "cartesian_positions_angstrom": [[3.407, 4.81, -14.573], [5.393, 2.828, -14.266], [1.373, 0.671, -14.302], [1.686, 3.094, -13.473], [6.12, 4.756, -12.153], [3.088, 1.377, -12.12], [6.131, 1.403, -12.09], [3.128, 4.762, -12.024], [1.534, 1.522, -10.389], [1.535, 4.64, -10.392], [4.625, 1.541, -10.358], [4.631, 4.604, -10.33], [1.53, 3.078, -9.3], [1.533, 0.003, -9.255], [4.626, 3.07, -9.256], [4.624, 0.0, -9.243], [3.068, 3.08, -8.188], [0.01, 3.072, -8.175], [3.075, 6.154, -8.172], [0.004, 0.006, -8.163], [3.075, 1.542, -7.089], [3.074, 4.613, -7.086], [0.004, 4.614, -7.085], [0.003, 1.543, -7.075], [4.617, 4.614, -5.997], [4.616, 1.542, -5.995], [1.54, 4.616, -5.991], [1.541, 1.54, -5.99], [1.54, -0.0, -4.901], [1.54, 3.079, -4.898], [4.617, -0.001, -4.905], [4.617, 3.079, -4.9], [3.079, 3.079, -3.81], [3.079, 0.0, -3.81], [6.157, 3.079, -3.81], [6.157, 0.0, -3.81], [3.079, 4.618, -2.721], [3.079, 1.539, -2.721], [6.157, 4.618, -2.721], [6.157, 1.539, -2.721], [4.618, 1.539, -1.633], [4.618, 4.618, -1.633], [1.539, 1.539, -1.633], [1.539, 4.618, -1.633], [4.618, 3.079, -0.544], [4.618, 0.0, -0.544], [1.539, 3.079, -0.544], [1.539, 0.0, -0.544], [0.0, 0.0, 0.544], [0.0, 3.079, 0.544], [3.079, 0.0, 0.544], [3.079, 3.079, 0.544], [0.0, 1.539, 1.633], [0.0, 4.618, 1.633], [3.079, 1.539, 1.633], [3.079, 4.618, 1.633], [1.539, 4.618, 2.721], [1.539, 1.539, 2.721], [4.618, 4.618, 2.721], [4.618, 1.539, 2.721], [1.539, 0.0, 3.81], [1.539, 3.079, 3.81], [4.618, 0.0, 3.81], [4.618, 3.079, 3.81], [3.077, 3.079, 4.902], [3.078, -0.002, 4.899], [6.16, 3.078, 4.904], [6.159, -0.001, 4.9], [3.077, 1.536, 5.983], [0.005, 1.534, 5.992], [0.007, 4.621, 5.993], [3.077, 4.62, 5.997], [4.614, 1.535, 7.07], [4.624, 4.621, 7.079], [1.547, 1.529, 7.082], [1.54, 4.627, 7.094], [4.621, 3.072, 8.149], [1.549, 3.07, 8.161], [4.618, 0.006, 8.162], [1.543, 0.009, 8.206], [0.017, 3.065, 9.239], [3.078, 3.07, 9.259], [6.139, 0.005, 9.298], [3.099, 0.003, 9.295], [6.019, 4.57, 10.929], [3.225, 1.567, 10.991], [3.248, 4.602, 11.022], [6.027, 1.575, 11.062], [1.544, 6.01, 12.372], [3.982, 0.16, 13.189], [1.822, 2.297, 13.173], [6.003, 4.282, 13.476], [0.206, 0.58, 14.476], [2.289, 4.677, 14.474], [4.27, 2.582, 14.518], [2.638, 0.931, 15.647], [4.617, 5.082, 15.724], [0.63, 2.91, 15.724], [0.948, 5.399, 16.856], [4.978, 1.325, 16.926], [3.032, 3.274, 16.92], [1.364, 1.606, 18.092], [3.313, 5.814, 18.089], [5.398, 3.689, 18.156], [3.708, 1.998, 19.363], [5.715, 6.174, 19.29], [1.73, 4.004, 19.292], [2.056, 0.363, 20.494], [6.124, 2.346, 20.538], [4.061, 4.422, 20.541]]}}], "notes_on_the_results": {"notes": ["the search could add or remove atoms at the chemical potentials given, as if from a reservoir, and the interface energy includes what that gained; had the two crystals been their only source, with pure elements left over, the same cells would give 1.07 J/m², or less if those elements reacted in turn"]}, "run_times": ["structure search with the learned potential PET-MAD, 2 runs (110 to 248 atoms): 386 to 1,617 s each on 16 vCPUs (AMD EPYC, Intel Xeon).", "r²SCAN relaxation in our DFT code, 2 runs (110 to 248 atoms): 155 to 783 s each on 16 vCPUs (Intel Xeon).", "r²SCAN single point in our DFT code (248 atoms): 1,091 s on 60 vCPUs (AMD EPYC).", "r²SCAN single point in our DFT code (110 atoms): 88 s on 16 vCPUs (AMD EPYC)."]}